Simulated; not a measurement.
{"formula": "CaGa2O4", "space_group": "Pna2_1", "property": "dielectric response", "method": {"name": "r²SCAN perturbation theory, at 0 K", "program": "dft", "known_error": "In our tests against measurements, in r²SCAN, electronic permittivities of main-group and closed-shell compounds were typically 4% too high (65 crystals), and static ones under 20 were 4% off (85, mostly measured at room temperature)."}, "notes": ["The indices and the reflectance, at normal incidence, hold well below the gap and above the vibrations, and the polarisability is by Clausius and Mossotti's relation. A single permittivity is a mean over directions, and the single index and the reflectance follow from the mean electronic permittivity. The principal indices are listed lowest first, and the birefringence is their spread.", "Tensors have x along a and y in the plane of a and b, and a Born tensor is that of the atom at its site's listed position, with a row for each direction of the field. An element's sites are numbered in the structure's order.", "The listed frequencies are harmonic, at Γ and transverse, with each degenerate set given once. Stability away from Γ wasn't calculated.", "The static permittivity is for a cell that keeps its shape, so it leaves out any part from a piezoelectric strain.", "The remaining notes are on the crystal's structure and ground state.", "The gap in r²SCAN is typically 20 to 30% too narrow, by our tests."], "values": {"static_permittivity": 11.6, "electronic_permittivity": 3.29, "ionic_permittivity": 8.27, "refractive_index": 1.81, "principal_refractive_indices": [1.787, 1.824, 1.83], "birefringence": 0.043, "reflectance_below_the_gap": 0.084, "electronic_polarisability_Å3_per_formula_unit": 9.42, "static_permittivity_tensor": [[10.7, 0, 0], [0, 12.6, 0], [0, 0, 11.3]], "electronic_permittivity_tensor": [[3.33, 0, 0], [0, 3.19, 0], [0, 0, 3.35]], "born_charges_e": [{"site": "Ca1", "mean": 2.49, "tensor": [[2.49, -0.04, -0.06], [0.02, 2.61, 0.01], [-0.05, -0.05, 2.37]]}, {"site": "Ca2", "mean": 2.39, "tensor": [[2.38, -0.03, -0.16], [-0.02, 2.34, -0.13], [-0.2, -0.08, 2.43]]}, {"site": "Ga1", "mean": 2.65, "tensor": [[2.77, -0.16, 0.16], [0.18, 2.45, 0.19], [-0.17, 0, 2.73]]}, {"site": "Ga2", "mean": 2.64, "tensor": [[2.76, -0.15, -0.25], [-0.43, 2.39, -0.01], [0.08, 0.23, 2.76]]}, {"site": "Ga3", "mean": 2.78, "tensor": [[2.78, -0.02, -0.22], [-0.11, 2.61, -0.02], [0.19, -0.06, 2.95]]}, {"site": "Ga4", "mean": 2.69, "tensor": [[2.7, -0.01, 0.19], [-0.04, 2.56, -0.17], [-0.08, -0.15, 2.8]]}, {"site": "O1", "mean": -1.93, "tensor": [[-1.95, 0.04, -0.11], [0.12, -2.28, 0.04], [-0.12, 0.07, -1.56]]}, {"site": "O2", "mean": -1.94, "tensor": [[-2.23, 0.24, 0.23], [0.21, -1.56, 0.28], [0.24, 0.21, -2.04]]}, {"site": "O3", "mean": -1.94, "tensor": [[-2.12, 0.28, -0.31], [0.23, -1.72, -0.23], [-0.3, -0.19, -1.99]]}, {"site": "O4", "mean": -1.94, "tensor": [[-1.85, -0.19, 0.09], [-0.18, -1.7, -0.12], [0.09, -0.07, -2.28]]}, {"site": "O5", "mean": -1.96, "tensor": [[-2.11, -0.19, -0.39], [-0.4, -1.6, 0.09], [-0.39, 0.2, -2.16]]}, {"site": "O6", "mean": -1.96, "tensor": [[-1.53, 0.01, -0.1], [0.04, -2.6, 0.08], [-0.1, -0.05, -1.74]]}, {"site": "O7", "mean": -1.99, "tensor": [[-1.87, -0.26, 0.05], [-0.37, -1.75, -0.11], [0.05, -0.04, -2.34]]}, {"site": "O8", "mean": -1.97, "tensor": [[-2.24, -0.13, 0.27], [-0.24, -1.75, 0.38], [0.28, 0.25, -1.94]]}], "infrared_active_frequencies_cm-1": [57, 63, 69, 80, 81, 89, 100, 101, 103, 108, 110, 118, 122, 128, 129, 135, 139, 141, 146, 147, 148, 149, 156, 156, 157, 164, 165, 166, 176, 176, 180, 189, 190, 191, 194, 199, 200, 202, 203, 209, 212, 220, 228, 233, 233, 235, 238, 242, 247, 252, 253, 256, 260, 262, 270, 270, 274, 279, 283, 283, 284, 290, 304, 306, 309, 314, 317, 331, 340, 346, 346, 355, 365, 378, 379, 400, 400, 412, 486, 487, 491, 516, 519, 519, 522, 536, 536, 542, 550, 551, 557, 564, 574, 579, 580, 580, 589, 605, 610, 611, 617, 620, 626, 627, 631, 638, 655, 660, 661, 661, 682, 682, 699, 718, 718, 720, 731, 746, 747, 754, 755, 762, 764], "permittivity_that_each_adds": [0.23, 0.13, 0.11, 0.0, 0.17, 0.0, 0.03, 1.11, 0.15, 0.04, 0.21, 0.09, 0.0, 0.18, 0.1, 0.0, 0.03, 0.0, 0.29, 0.13, 0.05, 0.06, 0.01, 0.02, 0.28, 0.05, 0.17, 0.0, 0.02, 0.1, 0.07, 0.29, 0.32, 0.13, 0.03, 0.02, 0.03, 0.0, 0.07, 0.37, 0.03, 0.09, 0.02, 0.0, 0.05, 0.01, 0.13, 0.03, 0.01, 0.36, 0.0, 0.03, 0.0, 0.14, 0.0, 0.02, 0.1, 0.02, 0.01, 0.14, 0.0, 0.02, 0.03, 0.03, 0.03, 0.0, 0.05, 0.02, 0.02, 0.07, 0.0, 0.08, 0.0, 0.0, 0.02, 0.02, 0.01, 0.0, 0.03, 0.05, 0.08, 0.23, 0.04, 0.24, 0.01, 0.02, 0.13, 0.07, 0.07, 0.03, 0.0, 0.03, 0.04, 0.05, 0.04, 0.0, 0.02, 0.0, 0.1, 0.01, 0.0, 0.0, 0.0, 0.06, 0.03, 0.01, 0.03, 0.01, 0.0, 0.02, 0.03, 0.0, 0.03, 0.0, 0.0, 0.0, 0.01, 0.0, 0.0, 0.0, 0.01, 0.04, 0.0], "other_optical_frequencies_cm-1": [66, 90, 103, 111, 119, 128, 140, 145, 163, 171, 181, 186, 205, 208, 214, 221, 237, 243, 251, 261, 268, 286, 306, 331, 350, 382, 399, 488, 537, 540, 555, 561, 588, 603, 617, 624, 659, 672, 711, 730, 753, 758], "highest_polar_longitudinal_frequency_cm-1": 792}, "measured": ["Measured on Ca(GaO2)2 (phase not stated): refractive index 1.778 (at 589 nm, greatest principal value).", "Measured on Ca(GaO2)2 (phase not stated): refractive index 1.751 (at 589 nm, least principal value).", "Measured on CaGa2O4 (phase not stated): static permittivity 10.6 (ceramic, at microwave frequency, sintered at 1275 C)."], "structure": {"cell": {"a": 10.329, "b": 7.727, "c": 9.133}, "sites": [["Ca", "4a", 0.1144, 0.0027, 0], ["Ca", "4a", 0.1796, 0.4933, 0.0482], ["Ga", "4a", 0.094, 0.6853, 0.6717], ["Ga", "4a", 0.1166, 0.2838, 0.6729], ["Ga", "4a", 0.129, 0.6917, 0.3448], ["Ga", "4a", 0.1517, 0.2399, 0.3458], ["O", "4a", 0.0314, 0.4764, 0.6081], ["O", "4a", 0.0423, 0.2404, 0.8529], ["O", "4a", 0.047, 0.1729, 0.1944], ["O", "4a", 0.0921, 0.1338, 0.5157], ["O", "4a", 0.1798, 0.6578, 0.8443], ["O", "4a", 0.1974, 0.4706, 0.3193], ["O", "4a", 0.2058, 0.7455, 0.5223], ["O", "4a", 0.2037, 0.7946, 0.1789]], "relaxed_in": "r²SCAN", "starting_structure": "a measured one from the Crystallography Open Database"}, "ground_state": {"method": "r²SCAN", "program": "dft", "energy_above_hull_meV_per_atom": 0, "magnetic_order": "none"}, "notes_on_the_results": {"notes": ["Of the 8.27 that the ions add to the mean permittivity, 1.11 comes from the vibration at 101 cm⁻¹ (kinetic energy 35% Ca, 34% O and 31% Ga). The lowest vibration that adds 0.1 or more is at 57 cm⁻¹ (55% Ga, 29% O and 17% Ca), and adds 0.23. The polar vibrations' mean frequency, weighted by what each adds and taken over inverse squares, is 138 cm⁻¹.", "The lowest optical vibration's kinetic energy is 55% Ga, 29% O and 17% Ca, and the highest one's 92% O."]}, "run_times": {"this_property": ["r²SCAN DFPT Γ-point phonons, permittivity and Born charges with their ground state (56 atoms, 3×3×3 k-mesh, further k-points of its own for the field's response): 15 min on 16 vCPUs (Intel Xeon)."]}}